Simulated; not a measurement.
{"formula": "Ba2Au3In6", "space_group": "P-62m", "property": "Mössbauer parameters", "of": {"nucleus": "197Au"}, "method": {"name": "r²SCAN", "program": "dft", "known_error": "Those of linear gold(I) were 11 to 38% too small, and those of square-planar gold(III) up to 1.9 mm/s off, most of all where the measured one is near zero."}, "notes": ["Spin–orbit coupling is left out, which can move the gradients at and beside Au and In. In our tests it moved some heavy elements' by next to nothing, and Bi's in Bi₂Se₃ by over half.", "Where the asymmetry is near 1, the signs and Vzz's axis say little.", "The line was fitted to shifts from −1.47 to +2.45 mm/s, so one outside that range may be further off."], "structure": {"cell": {"a": 8.641, "c": 4.651}, "sites": [["Ba", "2c", "1/3", "2/3", 0], ["Au", "3g", 0.3709, 0, 0.5], ["In", "3f", 0.1972, 0, 0], ["In", "3g", 0.6939, 0, 0.5]], "relaxed_in": "r²SCAN", "starting_structure": "a calculated one from the Alexandria database"}, "values": {"sites": {"Au": {"isomer_shift_mm_per_s": null, "quadrupole_splitting_mm_per_s": -0.96, "Vzz_1e21_V_per_m2": -8.06, "asymmetry": 0.89, "Vzz_axis": "at right angles to c (towards a neighbouring In)"}}}, "ground_state": {"method": "r²SCAN", "program": "dft", "energy_above_hull_meV_per_atom": 39, "magnetic_order": "none"}, "notes_on_the_results": {"notes": ["The parameters are for atoms at rest. Velocities are for the γ ray of 77.3 keV. The splitting has the sign of eQVzz, for the ground level's tabulated quadrupole moment Q of +547 mb (Stone, IAEA, INDC(NDS)-0833, 2021).", "At Au the isomer shift comes out as +3.87 mm/s.", "At Au, a coarser mesh of k-points changes the quadrupole splitting by 0.10 mm/s.", "By Löwdin's projections in the DFT code, Au's d orbitals hold 9.64 electrons, and dxy + dx²−y² − (dxz + dyz)/2 − dz² is 0.00, with z along the axis of Vzz. These counts move charge from anions to cations, so they compare only between sites with like neighbours, and to about 0.03 electron. A positive imbalance makes Vzz more positive, but uneven p orbitals, which aren't counted, often outweigh it.", "The isomer shift is against a source in Pt, from the density at the nucleus by a straight line that is fitted to the measured shifts of 12 sites. It misses those by nearly a fifth of their range, so the shift isn't given as a value."]}, "run_times": {"this_property": ["r²SCAN single point with electric field gradients (11 atoms, 896 k-points): 57 s on 4 vCPUs (Intel Xeon).", "r²SCAN single point with electric field gradients on a coarser k-mesh as a check (11 atoms, 396 k-points): 41 s on 4 vCPUs (Intel Xeon).", "r²SCAN single point (11 atoms, 396 k-points): 57 s on 4 vCPUs (AMD EPYC).", "Together these used 10 vCPU-minutes."]}}